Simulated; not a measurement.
{"guest": "Rh", "face": "Ti(0001)", "about": "Rh in place of Ti, from the face inwards. That bears on whether it gathers at the face of a growing film of Ti, or is buried in it.", "method": "Plane-wave PAW DFT in VASP 6.6.1, with its usual datasets at 450 eV. rev-vdW-DF2 made the structures, from the proposals of the learned potential PET-MAD. RPBE, BEEF-vdW and r²SCAN+rVV10 are single points on those, with all lengths scaled to each one's own lattice. The face is an ideal one, in a small cell with no other defect, and energies are electronic unless they say otherwise. The slab is Ti42, 11.5 Å thick with its lowest 14 atoms held, in a cell of 0.51 nm² by 25 Å. Its k-mesh is 3×3 for structures and 5×5 for energies, which are extrapolated from a Gaussian smearing of 0.2 eV, and have a dipole correction. The slab's runs have no spin, and each state was tested for a magnet from one start in rev-vdW-DF2. Against rev-vdW-DF2's, lengths are +1.8% in RPBE, +0.7% in BEEF-vdW, +0.6% in r²SCAN+rVV10. The guest is counted from solid Rh, and the atom that it replaces from solid Ti.", "search": "One Ti atom was replaced in each of 3 of its planes. At each site, PET-MAD relaxed 32 starts up to 1.5 Å off the site, and DFT the lowest one or two that stayed within 2.4 Å of it and left the other atoms on theirs. Any structure in which whole planes of the film had slid was set aside, even if lower, since these values are for the unfaulted film. The guest may be lower between the atoms, on top of the face, or where a neighbour has filled the site, none of which is sought here, and nor is any barrier.", "known_errors": ["Our check against measurements, mostly quoted ones, had only lone atoms in pure metals, with no halogen and only two on a lattice site. It added the interstitials' zero-point energies. For the deepest H's energy against the enthalpy of solution in the bulk, in 14 cases (H), rev-vdW-DF2 was off by a mean 0.11 eV (24% of their mean size), and by 21% in the changes between them, which met our mark. The first figure is 42% in RPBE, 52% in BEEF-vdW and 23% in r²SCAN+rVV10. For the face's state against the deepest, beside the enthalpy of segregation, in 15 cases (C, S, Si and H), rev-vdW-DF2 was off by a mean 0.29 eV (23% of their mean size), and by 56% in the changes between them, which missed our mark. The first figure is 25% in RPBE, 25% in BEEF-vdW and 30% in r²SCAN+rVV10. Those on a lattice site were off by 0.70 eV (50%) and 0.75 eV (79%), against measurements that we had marked beforehand as weak.", "In random samples, the differences between a case's states and tops moved by a mean 0.01 eV (1% of their mean size) and at most 0.10 eV, in 174 cases, with two more k-points each way in rev-vdW-DF2. Lone atoms' formation energies then moved by a mean 0.01 eV (1% of their mean size) and at most 0.14 eV, in 171 cases. The Bader charges' grid wasn't tested.", "Our DFT code, a second code with its own datasets, differed on the energies between states and tops by a mean 0.02 eV (1% of their mean size) and at most 0.14 eV, in 122 cases, and in r²SCAN+rVV10 by a mean 0.02 eV (1% of their mean size) and at most 0.15 eV, in 122 cases. It didn't repeat the formation energies.", "On lattice sites, a larger slab moved those differences in rev-vdW-DF2 by a mean 0.11 eV (13% of their mean size) and at most 0.53 eV, in 18 cases, and the formation energies by a mean 0.09 eV (5% of their mean size) and at most 0.59 eV, in 20 cases.", "Between the atoms, a larger slab moved those differences in rev-vdW-DF2 by a mean 0.08 eV (4% of their mean size) and at most 0.37 eV, in 9 cases, and the formation energies by a mean 0.05 eV (4% of their mean size) and at most 0.20 eV, in 9 cases.", "With three times the starts, on the same potential, 1 of 119 states and 1 of 15 tops were new or over 0.05 eV lower."], "sites": [{"site_under_the_outermost_atoms_Å": 0.0, "the_guest_lies": "in the site", "formation_energy_eV": {"rev-vdW-DF2": -1.45, "RPBE": -1.54, "BEEF-vdW": -1.53, "r²SCAN+rVV10": -1.63, "range": "0.18 eV, 12% of their mean size", "signs": "agree"}, "energy_over_that_at_4.5_Å_eV": {"rev-vdW-DF2": -0.36, "RPBE": -0.54, "BEEF-vdW": -0.52, "r²SCAN+rVV10": -0.59, "range": "0.23 eV, 46% of their mean size", "signs": "agree"}, "in_rev-vdW-DF2": {"move_off_the_site_Å": 0.65, "height_over_the_clean_face's_outermost_atoms_Å": -0.3, "nearest_neighbours_Å": {"Ti": [2.51, 2.53, 2.55, 2.56, 2.76, 2.96, 2.99]}, "bader_charge_e": -1.76, "largest_move_of_a_film_atom_Å": 0.18, "it_and_its_neighbours_Å": "Rh 0.00 0.00 -0.30; Ti 1.51 0.23 -2.30; Ti -1.36 -0.77 -2.29; Ti 2.07 -1.43 0.09; Ti -0.77 -2.41 0.10; Ti -0.72 2.05 -2.00; Ti 2.55 1.47 -0.03; Ti -2.95 -0.40 -0.08"}}, {"site_under_the_outermost_atoms_Å": 2.2, "the_guest_lies": "in the site", "formation_energy_eV": {"rev-vdW-DF2": -0.98, "RPBE": -0.92, "BEEF-vdW": -0.91, "r²SCAN+rVV10": -1.02, "range": "0.11 eV, 11% of their mean size", "signs": "agree"}, "energy_over_that_at_4.5_Å_eV": {"rev-vdW-DF2": 0.11, "RPBE": 0.07, "BEEF-vdW": 0.11, "r²SCAN+rVV10": 0.02, "range": "0.09 eV, of values near zero", "signs": "too near zero to tell"}, "in_rev-vdW-DF2": {"move_off_the_site_Å": 0.24, "height_over_the_clean_face's_outermost_atoms_Å": -2.41, "nearest_neighbours_Å": {"Ti": [2.55, 2.59, 2.66, 2.67, 2.68, 2.73, 2.76, 2.95, 3.0, 3.08, 3.08]}, "bader_charge_e": -2.12, "largest_move_of_a_film_atom_Å": 0.46, "it_and_its_neighbours_Å": "Rh 0.00 0.00 -2.41; Ti -1.50 0.09 -0.35; Ti 1.12 1.00 -0.29; Ti -1.64 0.37 -4.47; Ti 1.04 1.28 -4.50; Ti 2.06 -1.68 -2.10; Ti 0.51 -1.58 -4.57; Ti -0.65 -2.66 -2.12; Ti 0.50 2.90 -2.20; Ti -2.17 2.06 -2.19; Ti 2.89 1.04 -2.24; Ti -2.90 -1.04 -2.27"}}, {"site_under_the_outermost_atoms_Å": 4.5, "the_guest_lies": "in the site", "formation_energy_eV": {"rev-vdW-DF2": -1.09, "RPBE": -0.99, "BEEF-vdW": -1.01, "r²SCAN+rVV10": -1.05, "range": "0.10 eV, 10% of their mean size", "signs": "agree"}, "in_rev-vdW-DF2": {"move_off_the_site_Å": 0.03, "height_over_the_clean_face's_outermost_atoms_Å": -4.55, "nearest_neighbours_Å": {"Ti": [2.72, 2.75, 2.77, 2.78, 2.79, 2.81, 2.85, 2.86, 2.87, 2.99, 3.03, 3.03]}, "bader_charge_e": -2.1, "largest_move_of_a_film_atom_Å": 0.29, "it_and_its_neighbours_Å": "Rh 0.00 0.00 -4.55; Ti 1.50 -0.49 -2.33; Ti -0.37 1.57 -2.33; Ti -0.51 1.55 -6.79; Ti 1.60 -0.32 -6.80; Ti -1.08 -1.22 -6.81; Ti -0.42 -2.78 -4.54; Ti -1.24 -1.12 -2.24; Ti 2.66 1.04 -4.55; Ti -2.24 1.80 -4.54; Ti -2.85 -0.90 -4.57; Ti 2.25 -2.03 -4.59; Ti 0.65 2.96 -4.59"}}], "doubts": ["Some of these results are doubtful; see the notes after them."], "notes_on_the_results": {"doubts": ["The clean slab is 0.02 eV lower with spin in rev-vdW-DF2, with a moment of 5.1 μB. Every method's energy includes that gain, and the structure wasn't relaxed with it."]}, "run_times": ["rev-vdW-DF2 single points on a crystal at several volumes in VASP, 2 runs (1 to 2 atoms): 361 to 539 s each on 16 vCPUs (AMD EPYC).", "RPBE single points on a crystal at several volumes in VASP, 2 runs (1 to 2 atoms): 28 to 63 s each on 16 vCPUs (AMD EPYC, Intel Xeon).", "BEEF-vdW single points on a crystal at several volumes in VASP, 2 runs (1 to 2 atoms): 242 to 542 s each on 16 vCPUs (AMD EPYC, Intel Xeon).", "r²SCAN+rVV10 single points on a crystal at several volumes in VASP, 2 runs (1 to 2 atoms): 82 to 160 s each on 16 vCPUs (AMD EPYC).", "a search with the learned potential PET-MAD, 4 runs (42 atoms): 29 to 54 s each on 16 vCPUs (AMD EPYC, Intel Xeon).", "rev-vdW-DF2 relaxation of a slab in VASP, with the learned potential PET-MAD choosing the steps, 7 runs (42 atoms): 1,529 to 3,828 s each on 16 vCPUs (AMD EPYC, Intel Xeon).", "rev-vdW-DF2 single point on a slab in VASP, with Bader's charges by critic2, 4 runs (42 atoms): 1,356 to 3,262 s each on 16 vCPUs (AMD EPYC, Intel Xeon).", "RPBE, BEEF-vdW and r²SCAN+rVV10 single points on a slab in VASP, 4 runs (42 atoms): 3,649 to 7,223 s each on 16 vCPUs (AMD EPYC).", "rev-vdW-DF2 test for spin in VASP, 4 runs (42 atoms): 9,382 to 13,168 s each on 16 vCPUs (AMD EPYC, Intel Xeon)."]}